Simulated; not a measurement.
{"formula": "VSiF6", "space_group": "R-3", "property": "shifts of the vibrations at Γ with pressure", "method": {"name": "harmonic modes at Γ, from force constants by displacements in r²SCAN+U, in cells with 2% less and more volume, with the shape and atoms relaxed, in the same magnetic order", "program": "The DFT code, with our own scripts for the modes and their slopes", "known_error": "We haven't tested a magnet's slopes against measurement, but in 14 insulators without moments, half of 62 measured slopes, all under 10 cm⁻¹ per GPa, were met within 0.4."}, "notes": ["A Grüneisen parameter is −d ln ν/d ln V, and a slope is that times the frequency over the bulk modulus, both at zero pressure and 0 K.", "In our tests, two codes' Grüneisen parameters differed by up to 0.15 for lines above 170 cm⁻¹, and mostly by up to 0.4 for those from 90 to 150, and none under 90 was compared. For a line near 90 cm⁻¹ that pressure softens fast, they were −5.9 and −4.4.", "Polar modes are taken at their transverse frequencies.", "The remaining notes are on the crystal's structure and ground state.", "In our tests on five chlorides and bromides, the gap in r²SCAN with a U was up to 1.5 eV too narrow. We have tested no fluoride, whose gap may be several eV too narrow.", "r²SCAN+U can choose the wrong magnetic order, or give one to a crystal that really has none."], "caution": "The crystal's structure or ground state is in some doubt; see the notes after the results.", "values": {"highest_mode_slope_cm-1_per_GPa": 6.2, "highest_mode_gruneisen_parameter": 0.27, "least_gruneisen_parameter_of_modes_from_50_cm-1": 0.02, "modes": [{"frequency_cm-1": 133, "symmetry": "Eg", "allowed_in": "Raman", "gruneisen_parameter": 3.5, "slope_cm-1_per_GPa": 15.3, "kinetic_energy_and_motion": "F 100%; turns SiF₆ groups"}, {"frequency_cm-1": 198, "symmetry": "Ag", "allowed_in": "Raman", "gruneisen_parameter": 2.55, "slope_cm-1_per_GPa": 16.7, "kinetic_energy_and_motion": "F 100%; turns SiF₆ groups"}, {"frequency_cm-1": 241, "symmetry": "Au", "allowed_in": "infrared", "gruneisen_parameter": 0.24, "slope_cm-1_per_GPa": 1.9, "kinetic_energy_and_motion": "F 58%, V 41%"}, {"frequency_cm-1": 243, "symmetry": "Eu", "allowed_in": "infrared", "gruneisen_parameter": 0.07, "slope_cm-1_per_GPa": 0.5, "kinetic_energy_and_motion": "F 77%, V 23%; bends SiF₆ groups"}, {"frequency_cm-1": 302, "symmetry": "Eu", "allowed_in": "infrared", "gruneisen_parameter": 0.64, "slope_cm-1_per_GPa": 6.4, "kinetic_energy_and_motion": "F 53%, V 43%"}, {"frequency_cm-1": 340, "symmetry": "Au", "allowed_in": "infrared", "gruneisen_parameter": 1.09, "slope_cm-1_per_GPa": 12.2, "kinetic_energy_and_motion": "F 78%, V 22%; bends SiF₆ groups"}, {"frequency_cm-1": 391, "symmetry": "Ag", "allowed_in": "Raman", "gruneisen_parameter": 0.5, "slope_cm-1_per_GPa": 6.5, "kinetic_energy_and_motion": "F 100%; bends SiF₆ groups"}, {"frequency_cm-1": 408, "symmetry": "Eg", "allowed_in": "Raman", "gruneisen_parameter": 0.47, "slope_cm-1_per_GPa": 6.4, "kinetic_energy_and_motion": "F 100%; bends SiF₆ groups"}, {"frequency_cm-1": 488, "symmetry": "Au", "allowed_in": "infrared", "gruneisen_parameter": 0.09, "slope_cm-1_per_GPa": 1.4, "kinetic_energy_and_motion": "F 61%, Si 29%; bends SiF₆ groups"}, {"frequency_cm-1": 507, "symmetry": "Eu", "allowed_in": "infrared", "gruneisen_parameter": 0.19, "slope_cm-1_per_GPa": 3.1, "kinetic_energy_and_motion": "F 63%, Si 29%; bends SiF₆ groups"}, {"frequency_cm-1": 515, "symmetry": "Eg", "allowed_in": "Raman", "gruneisen_parameter": 0.26, "slope_cm-1_per_GPa": 4.4, "kinetic_energy_and_motion": "F 100%; stretches Si–F antisymmetrically"}, {"frequency_cm-1": 702, "symmetry": "Eu", "allowed_in": "infrared", "gruneisen_parameter": 0.15, "slope_cm-1_per_GPa": 3.5, "kinetic_energy_and_motion": "Si 52%, F 48%; stretches Si–F antisymmetrically"}, {"frequency_cm-1": 704, "symmetry": "Ag", "allowed_in": "Raman", "gruneisen_parameter": 0.02, "slope_cm-1_per_GPa": 0.4, "kinetic_energy_and_motion": "F 100%; stretches Si–F symmetrically"}, {"frequency_cm-1": 710, "symmetry": "Au", "allowed_in": "infrared", "gruneisen_parameter": 0.27, "slope_cm-1_per_GPa": 6.2, "kinetic_energy_and_motion": "Si 55%, F 44%; stretches Si–F antisymmetrically"}], "bulk_modulus_GPa": 30, "percent_change_of_axes_for_1_percent_of_volume": {"a": 0.5, "c": -0.01}}, "structure": {"cell": {"a": 4.933, "c": 13.118}, "sites": [["V", "3a", 0, 0, 0], ["Si", "3b", 0, 0, 0.5], ["F", "18f", 0.027, 0.2925, 0.5744]], "relaxed_in": "r²SCAN+U (U = 1 eV on V)", "starting_structure": "a calculated one from the Alexandria database"}, "ground_state": {"method": "r²SCAN+U", "program": "dft", "energy_above_hull_meV_per_atom": 0, "magnetic_order": "ferromagnetic", "kind_of_order_is_decided_in_this_method": false}, "notes_on_the_results": {"notes": ["A separate calculation of its harmonic spectrum, by frozen waves, found no imaginary mode at its own wavevectors.", "The remaining notes are on the crystal's structure and ground state.", "The magnetic order is undecided, since the lowest states are too close to rank with confidence.", "The gap depends on the order: in r²SCAN+U and on the same k-points, another state, with opposed spins and no net moment, has a gap that is 0.12 eV wider."]}, "run_times": {"this_property": ["r²SCAN+U relaxation in a fixed cell, 5 runs (8 atoms, 432 k-points, spin-polarised): from 8 s (1 step) to 12 s (4 steps) on 16 vCPUs, summing to 50 s.", "r²SCAN+U finite-difference Γ-point phonons with their ground state, 3 runs (8 atoms, 100 k-points, spin-polarised): 34 to 47 s each on 16 vCPUs (Intel Xeon), summing to 2.1 min.", "Together these used 47 vCPU-minutes."]}}